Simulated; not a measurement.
{"material": "amorphous Ge₃₀Sb₂₁S₄₉", "nominal_atomic_percent": {"Ge": 30.0, "S": 49.0, "Sb": 21.0}, "how_its_cells_were_made": "A learned potential (a NEP) cooled 6 melts of about 100 atoms (starting temperature 1200 K) at 0.7 K/ps, under 0.3 GPa, and another, PET-MAD, annealed them. VASP, in r²SCAN+rVV10 without spin, then relaxed each glass's atoms and volume at 0 K. The melts were cooled under a load, which was chosen to bring six trial glasses near their measured densities. So fast a quench leaves more disorder than a real glass has, and the composition may really crystallise or unmix.", "cell": "Number 3 of 6. One cell's values scatter about the glass's.", "atoms_in_the_cell": {"Ge": 29, "S": 47, "Sb": 20}, "structure": {"method": "A learned potential's quench, last relaxed in r²SCAN+rVV10 by our DFT code.", "cubic_cell_side_angstrom": 13.622, "positions_angstrom": {"Ge": [[1.6, 11.79, 0.58], [7.12, 0.46, 8.1], [7.09, 12.56, 12.78], [2.0, 0.7, 4.61], [6.91, 7.56, 3.23], [3.43, 5.98, 9.89], [3.94, 6.11, 3.27], [0.47, 5.64, 2.2], [10.88, 5.0, 0.78], [5.2, 8.91, 10.67], [8.24, 7.25, 11.15], [9.76, 1.43, 5.93], [10.09, 9.25, 8.06], [0.71, 4.16, 7.46], [4.47, 11.12, 7.46], [10.8, 4.27, 11.07], [3.98, 6.03, 7.48], [0.43, 7.17, 6.23], [7.68, 1.2, 11.69], [0.13, 9.06, 9.14], [9.66, 10.77, 0.96], [11.45, 12.6, 11.85], [9.8, 0.44, 10.79], [12.82, 2.49, 11.45], [5.78, 0.57, 0.5], [9.18, 12.92, 8.68], [3.14, 12.1, 10.95], [0.97, 10.95, 10.54], [3.69, 1.89, 2.24]], "S": [[1.51, 1.55, 2.6], [12.17, 9.75, 7.52], [8.56, 10.75, 8.72], [9.47, 0.92, 3.83], [3.71, 11.62, 13.05], [8.21, 4.88, 10.56], [10.92, 2.22, 9.88], [5.41, 4.33, 7.31], [5.03, 11.1, 9.89], [1.5, 4.83, 9.81], [6.6, 7.72, 9.45], [2.76, 12.2, 4.37], [5.65, 6.68, 1.53], [3.27, 2.08, 5.78], [2.42, 12.18, 7.95], [1.2, 0.09, 12.96], [13.56, 7.81, 2.36], [2.53, 5.5, 1.45], [0.12, 0.3, 5.71], [5.78, 10.36, 1.93], [2.26, 5.58, 6.07], [10.58, 13.25, 6.98], [5.2, 7.67, 6.56], [7.38, 5.65, 4.35], [7.95, 2.24, 6.93], [9.23, 8.43, 6.15], [10.09, 3.22, 13.15], [4.5, 13.37, 2.21], [1.68, 8.48, 7.66], [10.17, 4.71, 2.84], [13.06, 4.66, 0.45], [9.95, 6.75, 13.51], [6.23, 9.03, 12.61], [10.17, 7.4, 9.38], [4.28, 2.33, 0.06], [13.59, 4.64, 4.11], [7.11, 1.98, 1.72], [8.55, 12.72, 1.04], [3.22, 8.44, 3.46], [3.15, 8.02, 10.86], [4.54, 4.67, 11.3], [12.7, 5.82, 7.46], [11.68, 11.31, 1.86], [5.62, 13.12, 6.81], [11.21, 3.12, 5.94], [0.57, 10.16, 12.62], [6.28, 1.49, 9.9]], "Sb": [[12.11, 8.56, 12.97], [2.59, 3.09, 11.75], [7.64, 3.78, 12.68], [5.28, 9.5, 4.2], [4.37, 8.81, 0.68], [9.31, 8.6, 2.57], [11.82, 10.71, 4.25], [12.54, 0.7, 13.54], [12.75, 12.5, 9.55], [8.97, 10.49, 4.75], [12.45, 7.08, 10.45], [12.0, 7.77, 4.23], [7.11, 6.09, 6.76], [10.02, 10.29, 12.02], [0.39, 1.39, 9.3], [5.08, 2.94, 4.29], [1.04, 11.61, 6.01], [11.75, 2.94, 3.55], [3.17, 0.98, 9.77], [6.8, 0.55, 3.73]]}}, "density": {"method": "The volume that VASP's r²SCAN+rVV10 gave after the learned potential's quench.", "known_error": "It was about 4% under the measured density in 32 chalcogenide glasses and films.", "g_per_cm3": 3.97}, "thermal_conductivity": {"method": "Calculated by the harmonic theory of Allen and Feldman, in r²SCAN+rVV10 without spin, by our plane-wave PAW DFT code. That relaxed the cell's atoms again at its volume, to 0.003 eV/Å, and found its force constants by perturbation theory, at 300 eV and Γ. They were interpolated to 4×4×4 wavevectors, with the long-ranged forces of the Born charges. A mode's diffusivity sums its couplings to the others by the heat flux, and we gave that sum's delta function a Gaussian's standard deviation of 0.53 meV, which is four spacings of the lower half of the modes. The modes have Bose–Einstein statistics, and the structure is frozen at every temperature. Anharmonicity, the long free paths of sound waves, any electrons' heat and a film's interfaces are left out.", "known_error": "It usually reads low, and it failed its check on changes. For about 35 chalcogenide glasses and films at room temperature, it gave a median of about 0.75 of the measured value, and 0.6 to 1.15 for eight in ten. Most bulk selenides read about 0.7, as did Ge₂Sb₂Te₅, the best-measured film, while one laboratory's films and two Te-rich glasses mostly read high. It followed the changes among bulk Ge–Ga–Se glasses, but among like tellurides it did worse than assuming none. Other temperatures are unchecked, and many such glasses soften or crystallise below 600 K.", "at_300_k_w_per_m_k": 0.192, "along_x_y_and_z_at_300_k_w_per_m_k": [0.201, 0.174, 0.199], "by_temperature_w_per_m_k": {"100 K": 0.161, "150 K": 0.177, "200 K": 0.185, "250 K": 0.189, "300 K": 0.192, "400 K": 0.194, "500 K": 0.196, "600 K": 0.197}}, "dielectric_response": {"method": "Perturbation theory in r²SCAN+rVV10 by our DFT code, on one shifted k-point, with the ions' part from the harmonic modes at Γ. One soft mode can dominate that part in a cell.", "known_error": "These weren't checked against measurements, and defect levels in a quenched cell's gap can inflate them. In 99 chalcogenide cells the electronic constant was a median 6% above that of a method in VASP, and the static one 9%. In this cell, the program warned that the k-points may be too few for this response.", "electronic_dielectric_constant": 9.08, "static_dielectric_constant": 26.8, "mean_born_charges_e": {"Ge": 2.15, "S": -2.06, "Sb": 1.71}}, "run_times": ["r²SCAN+rVV10 relaxation, perturbation theory with a field and Allen–Feldman sums in our DFT code (96 atoms): 612 s on 16 vCPUs (AMD EPYC)."]}